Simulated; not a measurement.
{"formula": "MgVO3", "space_group": "Pnma", "property": "refractive index and optical absorption", "method": {"name": "r²SCAN+U by independent particles, moved to HSE06's gap, without excitons, local fields, phonons or spin–orbit coupling", "program": "dft", "known_error": "We have no test on magnets, and in our tests on 54 other crystals with direct gaps over 1.2 eV, it missed the refractive index measured below the gap by 3% on average."}, "notes": ["HSE06 can hold up moments and open a false gap in a compound that is really a metal, as many with one d electron or a mixed valence are.", "The onsets share the error of HSE06's gap. In our tests on seven magnetic oxides of Ti or V, HSE06's gap was 0.9 to 2.2 eV wider than the measured one.", "Coordinates of k are in the reciprocal axes of the conventional cell.", "The remaining notes are on the crystal's structure and ground state.", "r²SCAN+U can choose the wrong magnetic order, or give one to a crystal that really has none.", "A U can give moments to a compound with one d electron that really has none, as it does the metal SrVO₃, and VO₂, whose ions really pair."], "caution": "Some of these results are doubtful; see the notes after them.", "structure": {"cell": {"a": 5.155, "b": 7.388, "c": 5.002}, "sites": [["Mg", "4c", 0.0567, 0.25, 0.4918], ["V", "4a", 0, 0, 0], ["O", "4c", 0.4417, 0.25, 0.6224], ["O", "8d", 0.1979, 0.5642, 0.6754]], "relaxed_in": "r²SCAN+U (U = 1 eV on V)", "starting_structure": "a calculated one from the Alexandria database"}, "values": {"refractive_index_at_long_wavelengths": 2.45, "electronic_permittivity": 5.99, "refractive_index_at_589_nm": 2.89, "refractive_index_at_589_nm_by_polarisation": {"along a": 3.13, "along b": 2.46, "along c": 3.04}, "birefringence_at_long_wavelengths": 0.304, "birefringence_at_589_nm": 0.67, "abbe_number": null, "onset_of_direct_absorption_at_1_per_μm_eV": 2.06, "onset_above_band_gap_eV": 0.09, "onset_of_direct_absorption_at_10_per_μm_eV": 2.75, "direct_absorption_at_589_nm_per_μm": 2.4, "efficiency_of_an_ideal_solar_cell_0.5_μm_thick_by_direct_absorption_percent": 20.4}, "ground_state": {"method": "r²SCAN+U", "program": "dft", "energy_above_hull_meV_per_atom": 79, "magnetic_order": "antiferromagnetic"}, "notes_on_the_results": {"notes": ["Every transition is moved up by 1.33 eV, which makes the least direct gap 2.04 eV, as in HSE06. The band gap in HSE06 is 1.98 eV, and without phonons nothing is absorbed between the two.", "The transition across r²SCAN+U's least direct gap, at the zone-boundary point k = (0, 0.5, 0), is forbidden or nearly so: its Kane energy 2|p|²/m is under 0.01 eV. The first transition at that point whose mean Kane energy is 1 eV or more lies 2.33 eV higher.", "Some polarisation reaches 1 per μm at 2.04 eV, and at 2.74 eV all of them do, a spread of 0.70 eV. By axis, it is first reached at 2.07 eV along a, 2.74 eV along b and 2.04 eV along c.", "Up to 9 eV, the mean ε₂, smoothed by 0.1 eV, has peaks of 6.3 at 2.9 eV, 3.2 at 3.8 eV and 7.1 at 4.8 eV.", "Light of 589 nm lies above the direct gap, so the index there is the real part of a complex one, which we haven't tested and which can change fast with the wavelength. The mean index rises by 0.1437 from 656 to 486 nm, for an Abbe number of 13.2, which doesn't count, since the crystal absorbs at or near those wavelengths.", "Sunlight (AM1.5G) offers 15.1 mA/cm² above the band gap of 1.98 eV, of which a film 500 nm thick on a mirror, with no reflection at its front, absorbs 13.2 by direct transitions. With only the radiative loss of a perfect absorber with that gap, a film's efficiency would be 20.4%. That is as uncertain as the absorption near the edge.", "The shift exceeds the gap that it corrects, so the strength of the absorption near the edge is uncertain. Where that absorption is strong, the index is uncertain too, even at long wavelengths. In a magnet one shift for all transitions is crude, and those within an ion's own shell, which colour many such crystals, are missing.", "The remaining notes are on the crystal's structure and ground state.", "The crystal lies 79 meV per atom above another structure of this formula, one from the Materials Project in space group Cmcm."]}, "run_times": {"this_property": ["HSE06 single point with band energies (20 atoms, 32 k-points, bands at 3 k-points, spin-polarised): 67 s on 16 vCPUs (AMD EPYC).", "r²SCAN+U single point with independent-particle optics (20 atoms, 192 k-points, 96-point k-mesh for the optics, 150 bands, k·p interpolation between the k-points, spin-polarised): 43 s on 16 vCPUs (AMD EPYC).", "r²SCAN+U single point with independent-particle optics (20 atoms, 192 k-points, 1 k-point for the optics, 45 empty bands, spin-polarised): 50 s on 16 vCPUs (AMD EPYC).", "Together these used 43 vCPU-minutes."]}}